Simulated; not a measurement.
{"formula": "MgO", "space_group": "Fm-3m", "property": "relaxed structure and ground state", "method": {"name": "rVV10", "program": "VASP 6.6.1", "in_general": "The crystal is relaxed with density functional theory in VASP, a plane-wave PAW code, using rVV10, a nonlocal van der Waals functional, with spin. DFT starts from a learned potential's guess (PET-MAD or PET-OMat) where that lies near the starting structure, and from the starting structure too where the guess goes far. A few collinear magnetic orders are tried wherever a moment survives, and the relaxation keeps the starting symmetry unless such an order lowers it. All this is at 0 K, for perfectly ordered crystals, without zero-point energy, spin–orbit coupling or a Hubbard U. VASP gives the energies, forces and stresses, and our own optimiser moves the atoms and the cell, with the stress corrected for the finite cutoff."}, "structure": {"cell": {"a": 4.254}, "sites": [["Mg", "4a", 0, 0, 0], ["O", "4b", 0.5, 0.5, 0.5]], "relaxed_in": "rVV10", "starting_structure": "a measured one from the Crystallography Open Database", "before_relaxation": {"space_group": "Fm-3m", "cell": {"a": 4.212}, "sites": [["Mg", "4a", 0, 0, 0], ["O", "4b", 0.5, 0.5, 0.5]]}}, "values": {"volume_Å3_per_atom": 9.62, "density_g_per_cm3": 3.48, "formation_energy_eV_per_atom": -2.922, "band_gap_eV": 4.45, "least_direct_gap_eV": 4.45, "magnetic_order": "none"}, "measured": ["Measured at 298 K: a = 4.212 Å (Fiquet et al., Physics and Chemistry of Minerals, 1999; COD 9006768). The relaxed volume is 3.0% larger."], "notes_on_the_results": {"notes": ["Relaxed MgO: space group Fm-3m, 2 atoms in the primitive cell, 9.62 Å³ per atom, 3.48 g/cm³", "Neighbours: Mg has 6 O at 2.13 Å [MgO₆ octahedron]. O has 6 Mg at 2.13 Å. The shortest Mg–Mg distance is 3.01 Å.", "Formation energy: −2.922 eV per atom, from hcp Mg (space group P6_3/mmc) and O₂ molecules.", "Magnetism: no moments survive from a start with parallel spins.", "Band gap (rVV10): 4.45 eV, direct, at Γ."]}, "run_times": {"this_calculation": ["VASP, rVV10 single point, 2 runs (2 atoms): 9 s (6×6×6 k-mesh, spin-polarised, light settings) and 12 s (10×10×10 k-mesh) on 16 vCPUs (AMD EPYC).", "The learned potential PET-OMat, finite-difference Hessian to precondition DFT's relaxation (2 atoms): 10 s on 4 vCPUs (AMD EPYC).", "VASP, rVV10 relaxation (2 atoms, 6×6×6 k-mesh, 3 steps): 41 s on 16 vCPUs (AMD EPYC).", "VASP, rVV10 single point with band energies (2 atoms, 432 k-points, bands at 110 k-points): 13 s on 16 vCPUs (AMD EPYC).", "Together these used 21 vCPU-minutes."]}}